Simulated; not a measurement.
{"film": "amorphous TiSi₂O₆", "gas": "NH₃", "method": "Plane-wave PAW DFT in VASP 6.6.1, at Γ, in fixed periodic cells with one neutral molecule or atom of the gas. The learned potential PET-MAD-S 1.6, with D3, proposed the sites and paths, and chose the optimiser's steps. Any structure here was then relaxed on r²SCAN+rVV10's own forces, with a cutoff of 400 eV and VASP's standard PAW datasets for most non-metals. Those settings also gave the vibrations, and leave multiple bonds such as N₂'s about 1% too long. Energies are single points at those structures, with more accurate datasets and a cutoff of 600 eV, in r²SCAN+rVV10, rev-vdW-DF2, PBE0-D3(BJ) and r²SCAN. The last lacks long-range dispersion, and any of them may prefer another site or path than the first's. Spin is assumed to be absent. Energies have no zero-point or thermal term, unless they say so.", "cells": "The film is modelled by 5 periodic cells, with no surface, which were chosen from 8 for a low energy and a wide gap. They were quenched from the melt, with springs to keep hot anions from pairing: 3 by the learned potential NEP89, under 1 GPa, at a median of about 10 K/ps and 2 by the learned potential PET-MAD-S 1.6 at a median of about 300 K/ps. The learned potential PET-MAD-S 1.6 then annealed each briefly and kept whichever of 210 or more local disturbances lowered it, and r²SCAN+rVV10 relaxed it to zero stress. This case tried 5 of them, with their atoms relaxed again in VASP.", "check_against_measurements": "This case has no verdict of its own. r²SCAN+rVV10's medians, with zero-point energy, were compared with measurements by marks that were set beforehand. For He, Ne, H₂, O₂, Ar and N₂ in plain, melt-quenched amorphous SiO₂ they're 0.07 eV from silica glass's heats of solution on average, and five bind too strongly. That passes the mark of 0.1 eV, but is 64% of their mean size, so it shows little more than that they're small. SiO₂ of ordinary density that was built by bond switching does the same.", "known_errors": "These are in r²SCAN+rVV10, with percentages of the values' mean size. A case's cells scatter by 0.12 eV (33%) on average, as a standard deviation, so a median of five is itself rough. In cells of 22 films, nearly all of light elements, eight k-points, relaxing at the final settings, or single points in a second code (our DFT code) each moved the value by at most 0.006 eV (under 2%) on average, as did eight copies of the cell with one molecule, in the learned potential. A harder search from another seed found a site more than 0.05 eV lower in 1 of 30 cells, by 0.38 eV (57% of that one).", "film_alone": {"atoms_in_a_cell": {"O": 72, "Si": 24, "Ti": 12}, "density_g_per_cm3": 2.49, "median_gap_at_Γ_eV": {"r²SCAN+rVV10": 3.71, "rev-vdW-DF2": 3.31, "PBE0-D3(BJ)": 5.78, "r²SCAN": 3.71}}, "definitions": "A cell's energy of solution is that of moving one molecule or atom from the vacuum to the lowest site found in that cell, and is negative where it binds. The gas has to stay whole, with no new covalent bond, though it may bind to a metal's ion, and H₂O, NH₃, HF and H₂ to any cation. The potential relaxed it from dozens of starts in each cell, and r²SCAN+rVV10 from the lowest few of those. A real film also has rare sites that cells so small lack, which could hold the first of a gas more tightly. The gas's vibrations are harmonic, with the film held. One whose force constant is negative or under 0.05 eV/Å² is listed as soft, and is raised to that wherever it's used. The film's strain energy is that of its atoms as they stand, with the gas taken away, minus the relaxed film's. Two of the film's atoms count as bonded up to 0.33 Å beyond their covalent radii's sum, but not a metal to a metal, Si or Ge, nor two cations that only share an edge. A bond is listed as broken or made only if their distance also changes by more than 0.5 Å.", "cells_with_a_value": 5, "free_gas_in_r²SCAN+rVV10": {"bonds_Å": [1.017, 1.017, 1.018], "wavenumbers_per_cm": [1030, 1650, 1650, 3460, 3580, 3580]}, "median_energy_of_solution_eV": {"r²SCAN+rVV10": -1.26, "rev-vdW-DF2": -1.18, "PBE0-D3(BJ)": -1.09, "r²SCAN": -1.01}, "methods_with_dispersion_agree": {"on_the_sign": true, "spread_eV": 0.17, "as_a_percent_of_r²SCAN+rVV10's": 13}, "r²SCAN+rVV10's_median_with_the_gas's_zero-point_energy_eV": -1.13, "by_cell": {"cell 1": {"energy_above_the_free_gas_eV": {"r²SCAN+rVV10": -1.08, "rev-vdW-DF2": -1.01, "PBE0-D3(BJ)": -0.9, "r²SCAN": -0.78}, "r²SCAN+rVV10": {"zero-point_energy_above_the_free_gas's_eV": 0.12, "gas's_wavenumbers_per_cm": [130, 170, 220, 330, 520, 600, 1220, 1620, 1640, 3400, 3480, 3520], "gas's_bonds_Å": [1.022, 1.023, 1.026], "nearest_contacts_Å": "N···Ti 2.27, H···O 2.39, H···O 2.58, H···O 2.64, H···O 2.64, H···O 2.75", "gas's_Bader_charge": 0.1, "from_its_centre_to_the_untouched_film's_nearest_atom_Å": 2.16, "film's_largest_move_Å": "O 0.66", "film's_strain_energy_eV": 0.63, "film's_bonds_changed": {"made": {"Ti–O": 1}}, "gas's_atoms_from_its_centre_Å": "N 0.02 0.07 0.00; H -0.42 -0.20 -0.88; H 0.78 -0.61 0.13; H -0.64 -0.11 0.76", "film's_atoms_within_4_Å_of_that_centre": "Ti 0.72 2.22 -0.08; O 0.97 1.85 -1.80; O 0.35 1.99 1.89; O -1.46 2.57 -0.11; O 2.51 1.86 0.69; O -0.55 -2.73 -1.65; O 1.57 -2.87 0.16; O 3.11 -0.28 -1.31; O -1.42 1.59 -2.71; Ti 1.83 1.55 2.64; O -1.94 -2.51 1.68; O 0.79 -0.26 -3.49; O 1.95 -0.20 3.00; Ti -2.64 1.99 -1.55; Ti 2.36 0.48 -2.81; O 0.27 -2.14 3.04; O -3.61 0.49 -1.31; Ti 0.99 -3.61 -1.39"}}, "cell 2": {"energy_above_the_free_gas_eV": {"r²SCAN+rVV10": -1.26, "rev-vdW-DF2": -1.18, "PBE0-D3(BJ)": -1.09, "r²SCAN": -1.01}, "r²SCAN+rVV10": {"zero-point_energy_above_the_free_gas's_eV": 0.13, "gas's_wavenumbers_per_cm": [140, 150, 210, 350, 610, 660, 1230, 1610, 1630, 3390, 3500, 3520], "gas's_bonds_Å": [1.021, 1.023, 1.024], "nearest_contacts_Å": "H···O 2.17, N···Ti 2.21, H···O 2.37, H···O 2.62, N···O 2.76, N···O 2.76", "gas's_Bader_charge": 0.11, "from_its_centre_to_the_untouched_film's_nearest_atom_Å": 2.42, "film's_largest_move_Å": "O 0.77", "film's_strain_energy_eV": 0.63, "film's_bonds_changed": {"made": {"Ti–O": 3}}, "gas's_atoms_from_its_centre_Å": "N -0.06 0.00 0.01; H 0.29 -0.83 -0.47; H 0.13 0.79 -0.60; H 0.48 0.09 0.88", "film's_atoms_within_4_Å_of_that_centre": "Ti -2.23 -0.18 0.42; O -2.43 -0.61 -1.28; O -2.19 1.63 0.66; O -1.78 -1.71 1.36; O 1.07 -0.69 2.81; O 0.12 1.63 -2.82; O -0.55 3.32 -0.64; O 1.83 -0.46 -3.07; O 0.55 3.19 1.79; Si -2.03 3.13 0.09; O 1.63 -3.17 1.25; Si 0.72 0.45 -3.80"}}, "cell 3": {"energy_above_the_free_gas_eV": {"r²SCAN+rVV10": -1.38, "rev-vdW-DF2": -1.22, "PBE0-D3(BJ)": -1.34, "r²SCAN": -1.12}, "r²SCAN+rVV10": {"zero-point_energy_above_the_free_gas's_eV": 0.15, "gas's_wavenumbers_per_cm": [180, 210, 300, 410, 670, 700, 1300, 1610, 1640, 3330, 3440, 3520], "gas's_bonds_Å": [1.02, 1.024, 1.027], "nearest_contacts_Å": "H···O 1.78, H···O 2.12, H···O 2.18, N···Ti 2.18, H···O 2.46, H···O 2.67", "gas's_Bader_charge": 0.09, "from_its_centre_to_the_untouched_film's_nearest_atom_Å": 2.3, "film's_largest_move_Å": "Ti 0.60", "film's_strain_energy_eV": 0.55, "film's_bonds_changed": {"broken": {"Ti–O": 1}, "made": {"Ti–O": 1}}, "gas's_atoms_from_its_centre_Å": "N -0.07 0.00 -0.01; H 0.45 -0.59 -0.68; H 0.33 0.93 -0.10; H 0.16 -0.32 0.93", "film's_atoms_within_4_Å_of_that_centre": "Ti -2.16 -0.02 -0.61; O 1.49 -1.12 -2.02; O -2.54 -0.58 1.09; O 0.45 1.20 -2.55; O -1.98 1.71 -1.17; O -0.73 0.17 2.86; O -1.97 -1.25 -1.88; O 1.20 2.80 0.44; Si -1.92 -0.89 2.54; O 1.53 1.41 2.60; Si 1.58 0.17 -3.05; Si 2.30 2.38 1.57; O -0.31 -3.64 0.68; Si 0.17 1.40 3.46; Si 2.79 -1.99 -1.57; Ti -0.84 2.53 -2.67; O 2.36 -3.00 -0.36; O 3.47 1.48 0.95; O -1.51 -2.48 2.66; Si 0.12 3.96 0.04"}}, "cell 4": {"energy_above_the_free_gas_eV": {"r²SCAN+rVV10": -1.1, "rev-vdW-DF2": -0.98, "PBE0-D3(BJ)": -1.05, "r²SCAN": -0.84}, "r²SCAN+rVV10": {"zero-point_energy_above_the_free_gas's_eV": 0.18, "gas's_wavenumbers_per_cm": [220, 250, 330, 430, 820, 830, 1360, 1600, 1610, 3390, 3480, 3490], "gas's_bonds_Å": [1.023, 1.024, 1.025], "nearest_contacts_Å": "N···Si 1.95, H···O 2.06, H···O 2.24, H···O 2.48, H···O 2.50, N···O 2.51", "gas's_Bader_charge": 0.05, "from_its_centre_to_the_untouched_film's_nearest_atom_Å": 2.28, "film's_largest_move_Å": "O 0.31", "film's_strain_energy_eV": 1.35, "film's_bonds_changed": "none", "gas's_atoms_from_its_centre_Å": "N -0.02 0.02 -0.06; H 0.96 0.27 0.11; H -0.58 0.48 0.65; H -0.13 -0.99 0.09", "film's_atoms_within_4_Å_of_that_centre": "Si -0.63 0.39 -1.88; O -2.05 -0.36 -1.48; O 0.68 -0.43 -2.45; O -0.68 2.04 -1.61; O -0.27 2.49 0.96; O -1.85 -1.21 1.94; O -0.42 -3.03 0.96; Si 1.66 -1.70 -2.16; O 0.73 -2.81 -1.39; Si -0.57 3.20 -0.47; O 2.89 -1.34 -1.14; Si -0.97 -2.50 2.37; O -3.07 1.06 1.58; Si 0.80 -3.56 0.06; O 0.84 1.74 3.21; O -1.18 0.72 -3.57; Si 0.11 2.95 2.46; Si -3.28 -0.48 2.06; O 0.21 -2.00 3.34; O 2.18 -3.14 0.80; Si -2.91 -1.55 -2.18; O 3.25 0.69 2.20"}}, "cell 5": {"energy_above_the_free_gas_eV": {"r²SCAN+rVV10": -1.67, "rev-vdW-DF2": -1.44, "PBE0-D3(BJ)": -1.71, "r²SCAN": -1.45}, "r²SCAN+rVV10": {"zero-point_energy_above_the_free_gas's_eV": 0.14, "gas's_wavenumbers_per_cm": [140, 240, 290, 420, 650, 740, 1320, 1610, 1640, 3260, 3430, 3500], "gas's_bonds_Å": [1.022, 1.024, 1.032], "nearest_contacts_Å": "H···O 1.79, N···Ti 2.14, H···O 2.18, H···O 2.25, H···O 2.52, H···O 2.57", "gas's_Bader_charge": 0.15, "from_its_centre_to_the_untouched_film's_nearest_atom_Å": 2.26, "film's_largest_move_Å": "O 0.82", "film's_strain_energy_eV": 0.75, "film's_bonds_changed": {"made": {"Ti–O": 1}}, "gas's_atoms_from_its_centre_Å": "N -0.01 0.03 0.06; H 0.73 0.46 -0.51; H 0.22 -0.97 0.18; H -0.86 0.06 -0.51", "film's_atoms_within_4_Å_of_that_centre": "Ti -0.37 0.99 1.94; O 0.96 2.31 1.19; O 0.38 -2.75 0.11; O -1.69 -0.22 2.28; O -1.33 1.74 -1.82; O 1.28 1.70 -2.30; O 0.85 0.52 3.17; O -3.32 0.78 -0.44; Si -0.10 2.65 -2.29; O 0.44 -2.24 2.68; O -1.24 2.55 2.24; Si 0.17 -3.40 1.59; Si 0.69 -3.47 -1.33; Si -2.96 1.70 -1.71"}}}, "notes_on_the_results": {"doubts": ["At cell 3's lowest site, the film has settled 0.09 eV below its first form, even with the gas taken out, so that energy counts from the settled film."]}, "run_times": ["r²SCAN+rVV10 relaxation and vibrations of the free gas, in VASP (4 atoms): 650 s on 16 vCPUs (Intel Xeon).", "single points in r²SCAN+rVV10, then rev-vdW-DF2, then r²SCAN, then PBE0-D3(BJ), in VASP, 18 runs (4 to 112 atoms): 165 to 4,213 s each on 16 vCPUs (AMD EPYC, Intel Xeon).", "r²SCAN+rVV10 relaxation of the film alone, in VASP, 15 runs (108 atoms): 319 to 1,774 s each on 16 vCPUs (AMD EPYC, Intel Xeon).", "the search for sites and paths with the learned potential PET-MAD-S 1.6, 5 runs (112 atoms): 7,497 to 11,588 s each on 16 vCPUs (AMD EPYC, Intel Xeon).", "r²SCAN+rVV10 relaxation of the gas at a site, in VASP, 15 runs (112 atoms): 289 to 1,211 s each on 16 vCPUs (AMD EPYC, Intel Xeon).", "r²SCAN+rVV10 search for the saddle at a top, in VASP, 43 runs (112 atoms): 568 to 7,011 s each on 16 vCPUs (AMD EPYC, Intel Xeon).", "r²SCAN+rVV10 relaxations from both sides of the highest top, in VASP, 5 runs (112 atoms): 2,108 to 3,943 s each on 16 vCPUs (AMD EPYC, Intel Xeon).", "single points in r²SCAN+rVV10, in VASP, 10 runs (108 atoms): 408 to 1,200 s each on 16 vCPUs (AMD EPYC, Intel Xeon).", "r²SCAN+rVV10 vibrations of the gas in the held film, in VASP, 10 runs (112 atoms): 1,517 to 2,565 s each on 16 vCPUs (AMD EPYC, Intel Xeon)."]}